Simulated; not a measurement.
{"formula": "BaUO4", "space_group": "Pbcm", "property": "refractive index and optical absorption", "method": {"name": "r²SCAN with spin–orbit coupling, by independent particles, with the shift that would give HSE06's gap without the coupling, and without excitons, local fields or phonons", "program": "dft", "known_error": "In our tests it missed 15 measured gaps of compounds of Tl, Pb or Bi by 0.4 eV on average, mostly too low, and eight refractive indices were 4% too high."}, "notes": ["Each transition is smeared by 0.1 eV, which limits how well an onset is placed.", "The remaining notes are on the crystal's structure and ground state.", "Where empty 5f levels set the gap, that in r²SCAN can be far narrower than a hybrid functional's, and we haven't tested it against measurement.", "With spin–orbit coupling a gap in r²SCAN is usually too narrow, so it needn't be nearer the real one than the gap without."], "caution": "Some of these results are doubtful; see the notes after them.", "structure": {"cell": {"a": 5.795, "b": 8.146, "c": 8.249}, "sites": [["Ba", "4d", 0.4798, 0.1963, 0.25], ["U", "4a", 0, 0, 0], ["O", "4c", 0.1497, 0.25, 0], ["O", "4d", 0.1205, 0.527, 0.25], ["O", "8e", 0.2944, 0.5756, 0.5697]], "relaxed_in": "r²SCAN", "starting_structure": "a calculated one from the Materials Project"}, "values": {"refractive_index_at_long_wavelengths": 1.97, "electronic_permittivity": 3.9, "refractive_index_at_589_nm": 2.02, "refractive_index_at_589_nm_by_polarisation": {"along a": 2.05, "along b": 2.01, "along c": 2.02}, "birefringence_at_long_wavelengths": 0.052, "birefringence_at_589_nm": 0.039, "abbe_number": 26, "onset_of_direct_absorption_at_1_per_μm_eV": 3.79, "onset_above_band_gap_eV": 0.25, "onset_of_direct_absorption_at_10_per_μm_eV": 4.64, "direct_absorption_at_589_nm_per_μm": 0, "efficiency_of_an_ideal_solar_cell_0.5_μm_thick_by_direct_absorption_percent": 0.4}, "ground_state": {"method": "r²SCAN", "program": "dft", "energy_above_hull_meV_per_atom": 0, "magnetic_order": "none"}, "notes_on_the_results": {"notes": ["Every transition is moved up by 1.67 eV, which without the coupling would make the least direct gap 4.04 eV, as in HSE06. The coupling narrows r²SCAN's least direct gap by 0.50 eV, to 1.87 eV, which the shift makes 3.54 eV. It narrows r²SCAN's band gap by 0.50 eV, and the same change turns the 4.04 eV in HSE06 into 3.54 eV.", "The polarisations' onsets lie close together: their spread, from where one reaches 1 per μm to where all do, is 0.07 eV.", "Up to 11 eV, the mean ε₂, smoothed, has peaks of 2.8 at 5.7 eV and 3.6 at 8.5 eV.", "Without the coupling, by the same functional and shift, absorption would reach 1 per μm at 4.38 eV, which is 0.34 eV above its band gap of 4.04 eV; the spread between polarisations would be 0.20 eV; the index at 589 nm would be 2.07; the Abbe number would be 28.8; a film's efficiency would be 0.0%.", "With an empty 5f shell, the real absorption can begin far under HSE06's gap. UO₃'s begins about 1 eV under it (Wei et al., Chem. Sci. 16, 6744, 2025), and uranyl salts absorb from 2.5 eV (Skrodzki et al., Sci. Rep. 8, 11629, 2018), though our HSE06 gives UO₂F₂ a gap of 5.0 eV. r²SCAN misplaces the f levels of uranium, so the transitions from or to them are unreliable."]}, "run_times": {"this_property": ["r²SCAN single point (24 atoms, 24 k-points): 27 s on 4 vCPUs (AMD EPYC).", "HSE06 single point with band energies (24 atoms, 36 k-points, bands at 7 k-points): 5.5 min on 16 vCPUs (AMD EPYC).", "r²SCAN+SOC single point with band energies (24 atoms, 24 k-points, with a search for the band edges over many further k-points): 8.5 min on 16 vCPUs (AMD EPYC).", "r²SCAN+SOC single point with independent-particle optics (24 atoms, 54 k-points, 1,458-point k-mesh for the optics, 296 empty bands): 70 min on 32 vCPUs (AMD EPYC).", "r²SCAN single point with independent-particle optics (24 atoms, 54 k-points, 1,458-point k-mesh for the optics, 148 empty bands): 5.1 min on 16 vCPUs (AMD EPYC).", "r²SCAN single point with independent-particle optics (24 atoms, 48 k-points, 148 empty bands): 15 min on 4 vCPUs (AMD EPYC).", "Together these used 43 vCPU-hours."]}}